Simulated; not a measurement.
{"formula": "Y6Co2Au", "space_group": "Immm", "property": "Bader charges", "method": {"name": "r²SCAN, with Bader's analysis of the density", "program": "our DFT code", "known_error": "In our tests on over 100 crystals, our DFT code's and VASP's mean charges of an element differed by 0.01 e in the median, and by about 0.3 e at most, in perchlorates, where our DFT code's match a calculation with all the electrons."}, "notes": ["Sites are numbered by element in the order of the structure's list, and are given only where an element's atoms differ by 0.05 e or more.", "A Bader charge is not an oxidation state: in a salt it's usually smaller, and in an alloy it also counts how the atoms share the space.", "Our own script averages the atoms' charges, and gives any maximum of the density on a bond between two like atoms of a non-metal or metalloid to those atoms.", "Electrons between the atoms, as in an electride, count as an atom's unless the density has a maximum there.", "The values leave out spin–orbit coupling.", "The remaining notes are on the crystal's structure and ground state.", "r²SCAN puts the magnetic metals Cr, Fe and Co too low in energy beside many of their compounds, so one that has been made can seem unstable, most of all where that element is among its competing phases.", "r²SCAN can give a metal moments that are too large, or that the real one lacks, and can choose the wrong order."], "values": {"mean_charges_e": {"Y": 1.13, "Co": -2.03, "Au": -2.7}, "charges_of_unlike_sites_e": {"Y1": 0.93, "Y2": 1.2, "Y3": 1.25, "Au1": -2.83, "Au2": -2.56}, "mean_basin_volumes_Å3": {"Y": 21.0, "Co": 27.2, "Au": 41.1}}, "structure": {"cell": {"a": 9.332, "b": 9.605, "c": 9.871}, "sites": [["Y", "8l", 0, 0.309, 0.2441], ["Y", "8m", 0.1858, 0, 0.1699], ["Y", "8n", 0.2777, 0.3216, 0], ["Co", "4g", 0, 0.1642, 0], ["Co", "4i", 0, 0, 0.3902], ["Au", "2b", 0, 0.5, 0.5], ["Au", "2d", 0.5, 0, 0.5]], "relaxed_in": "r²SCAN", "starting_structure": "a guess, made by putting other elements into a known structure and scaling its cell"}, "ground_state": {"method": "r²SCAN", "program": "our DFT code", "energy_above_hull_meV_per_atom": 42, "magnetic_order": "antiferromagnetic"}, "run_times": {"this_property": ["Our DFT code, r²SCAN single point with Bader charges (36 atoms, 108 k-points, spin-polarised): 5.2 min on 16 vCPUs (Intel Xeon)."]}}